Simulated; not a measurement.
{"formula": "K2Ca2Ge2O7", "space_group": "P-31m", "property": "refractive index and optical absorption", "method": {"name": "r²SCAN by independent particles, moved to HSE06's gap, without excitons, local fields, phonons or spin–orbit coupling", "program": "dft", "known_error": "In our tests on 54 crystals with direct gaps over 1.2 eV, it missed the refractive index measured below the gap by 3% on average, while Abbe numbers were about a quarter too high, and absorption near the edge was often only half the measured."}, "notes": ["The remaining notes are on the crystal's structure and ground state.", "The gap in r²SCAN is typically 20 to 30% too narrow, by our tests."], "structure": {"cell": {"a": 5.544, "c": 7.075}, "sites": [["K", "2c", "1/3", "2/3", 0], ["Ca", "2d", "1/3", "2/3", 0.5], ["Ge", "2e", 0, 0, 0.2528], ["O", "1a", 0, 0, 0], ["O", "6k", 0.308, 0, 0.3084]], "relaxed_in": "r²SCAN", "starting_structure": "a calculated one, made by putting other elements into a structure from the Materials Project or the Crystallography Open Database and relaxing it with the learned potential PET-OMat"}, "values": {"refractive_index_at_long_wavelengths": 1.7, "electronic_permittivity": 2.91, "refractive_index_at_589_nm": 1.72, "refractive_index_at_589_nm_by_polarisation": {"across c": 1.74, "along c": 1.7}, "birefringence_at_long_wavelengths": 0.035, "birefringence_at_589_nm": 0.037, "abbe_number": 50, "onset_of_direct_absorption_at_1_per_μm_eV": 5.72, "onset_above_band_gap_eV": 0.09, "onset_of_direct_absorption_at_10_per_μm_eV": 6.37, "direct_absorption_at_589_nm_per_μm": 0, "efficiency_of_an_ideal_solar_cell_0.5_μm_thick_by_direct_absorption_percent": 0.0}, "ground_state": {"method": "r²SCAN", "program": "dft", "energy_above_hull_meV_per_atom": 2, "magnetic_order": "none"}, "notes_on_the_results": {"notes": ["Every transition is moved up by 1.05 eV, which makes the least direct gap 5.69 eV, as in HSE06. The band gap in HSE06 is 5.62 eV, and without phonons nothing is absorbed between the two.", "The transition across r²SCAN's least direct gap, at Γ, is allowed: its Kane energy 2|p|²/m is 2.82 eV, as a mean over polarisations (4.2 across c and 0.00 along c). That is summed over the 2 transitions within about 0.03 eV of the lowest. Another strong transition lies only 0.07 eV higher, and isn't counted.", "The polarisations' onsets lie close together: their spread, from where one reaches 1 per μm to where all do, is 0.06 eV.", "Up to 13 eV, the mean ε₂, smoothed by 0.1 eV, has peaks of 2.1 at 7.8 eV, 3.3 at 8.7 eV, 3.4 at 10.0 eV and 3.3 at 11.5 eV.", "The onsets share the error of HSE06's gap. In our tests on crystals other than halides to which it gave 4 to 6 eV, HSE06 missed 14 measured band gaps by 0.4 eV on average, nearly always too narrow, and 28 edges of absorption by as much, either way."]}, "run_times": {"this_property": ["HSE06 single point with band energies (13 atoms, 48 k-points, bands at 3 k-points): 12 s on 16 vCPUs (AMD EPYC).", "r²SCAN single point with independent-particle optics (13 atoms, 100 k-points, 105 bands, k·p interpolation between the k-points): 31 s on 4 vCPUs (Intel Xeon 6975P-C).", "r²SCAN single point with independent-particle optics (13 atoms, 100 k-points, 1 k-point for the optics, 36 empty bands): 7 s on 4 vCPUs (Intel Xeon 6975P-C).", "Together these used 5.7 vCPU-minutes."]}}